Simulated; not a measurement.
{"formula": "CsTcHCl6", "space_group": "Cm", "property": "Bader charges", "method": {"name": "r²SCAN+rVV10, with Bader's analysis of the density", "program": "our DFT code", "known_error": "In our tests on over 100 crystals, our DFT code's and VASP's mean charges of an element differed by 0.01 e in the median, and by about 0.3 e at most, in perchlorates, where our DFT code's match a calculation with all the electrons."}, "notes": ["Sites are numbered by element in the order of the structure's list, and are given only where an element's atoms differ by 0.05 e or more.", "A Bader charge is not an oxidation state: in a salt it's usually smaller, and in an alloy it also counts how the atoms share the space.", "Our own script averages the atoms' charges, and gives any maximum of the density on a bond between two like atoms of a non-metal or metalloid to those atoms.", "The remaining notes are on the crystal's structure and ground state.", "Without a U, the gap in r²SCAN+rVV10 of a compound with moments on an open d shell can be several times too narrow.", "r²SCAN+rVV10 can choose the wrong magnetic order, or give one to a crystal that really has none."], "structure": {"cell": {"a": 11.498, "b": 7.235, "c": 6.109, "beta": 100.69}, "sites": [["Cs", "2a", 0, 0, 0], ["Tc", "2a", 0.4038, 0, 0.3344], ["H", "2a", 0.3895, 0, 0.8192], ["Cl", "2a", 0.2918, 0, 0.6398], ["Cl", "2a", 0.5104, 0, 0.0382], ["Cl", "4b", 0.0283, 0.2706, 0.5173], ["Cl", "4b", 0.2749, 0.2281, 0.1577]], "relaxed_in": "r²SCAN+rVV10", "starting_structure": "a calculated one from the Alexandria database"}, "values": {"mean_charges_e": {"Cs": 0.89, "Tc": 1.71, "H": 0.42, "Cl": -0.5}, "charges_of_unlike_sites_e": {"Cl1": -0.39, "Cl2": -0.47, "Cl3": -0.54, "Cl4": -0.54}, "mean_basin_volumes_Å3": {"Cs": 37.0, "Tc": 12.4, "H": 2.5, "Cl": 30.1}}, "ground_state": {"method": "r²SCAN+rVV10", "program": "our DFT code", "energy_above_hull_meV_per_atom": 49, "magnetic_order": "antiferromagnetic"}, "notes_on_the_results": {"notes": ["The basins leave out 7% of the cell, where the density is under 0.001 electrons per bohr³.", "The remaining notes are on the crystal's structure and ground state.", "The crystal's relaxation began in space group P1 with 9 atoms in the primitive cell, and ended within 0.03 Å of the higher symmetry of space group Cm."]}, "run_times": {"this_property": ["Our DFT code, r²SCAN+rVV10 single point with Bader charges (18 atoms, 75 k-points, spin-polarised): 89 s on 16 vCPUs (Intel Xeon)."]}}